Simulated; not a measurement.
{"formula": "RbNpCl2F6", "space_group": "Immm", "property": "effective masses", "method": {"name": "r²SCAN+rVV10 without spin–orbit coupling or phonons, as the bare bands' conductivity masses, averaged over each edge's carriers at 300 K", "program": "The DFT code and BoltzTraP2 26.3.1"}, "notes": ["A carrier's mass is the harmonic mean over directions.", "The distance to the next band is the least at one k-point, among the states within 0.1 eV of the edge.", "A density-of-states mass is that of one band with both spins which would hold as many carriers.", "The moments are held in their order, which a real crystal may have lost at 300 K. Another order, even of nearly the same energy, can halve or double a heavy mass.", "Values are capped at 50 mₑ. A heavier mass is only rough, and the interpolation's noise can make it far too light.", "In reality an actinide's 5f bands are much changed by spin–orbit coupling and by correlation, which are left out, so the figures for any edge that is made of them are only a rough guide.", "Coordinates of k are in the reciprocal axes of the conventional cell.", "The remaining notes are on the crystal's structure and ground state.", "A partly filled 5f shell has several states in r²SCAN, and a calculation can end in one that is up to 0.1 eV per atom above the lowest, with another gap and another ranking of the magnetic orders.", "The ground state's moments on neptunium are the spins alone, without the orbital moments that spin–orbit coupling brings. The real moments on neptunium, and their order, may be quite different, or they may vanish.", "r²SCAN puts the filled 5f levels of neptunium too high and the empty ones too low, so the real gap may be much wider than r²SCAN's, as it was by 1.5 to 2 eV in our tests of three dioxides.", "r²SCAN+rVV10 can choose the wrong magnetic order, or give one to a crystal that really has none."], "caution": "Some of these results are doubtful; see the notes after them.", "structure": {"cell": {"a": 6.371, "b": 7.842, "c": 9.573}, "sites": [["Rb", "2a", 0, 0, 0], ["Np", "2c", 0.5, 0.5, 0], ["Cl", "4j", 0.5, 0, 0.1044], ["F", "4i", 0, 0, 0.2816], ["F", "8n", 0.2633, 0.3215, 0]], "relaxed_in": "r²SCAN+rVV10", "starting_structure": "a calculated one from the Alexandria database"}, "values": {"electron_mass_mₑ": "over 50", "electron_masses_by_direction_mₑ": {"along a": "over 50", "along b": "over 50", "along c": "over 50"}, "electron_density_of_states_mass_mₑ": 26, "effective_density_of_conduction_states_at_300_K_per_cm3": 3.3e+21, "conduction_bottom_at": "zone-boundary point k = (0.5, 0, 0.5)", "distance_to_the_next_conduction_band_of_its_spin_eV": 0.23, "distance_to_the_conduction_bottom_of_the_other_spin_eV": 0.59, "hole_mass_mₑ": "over 50", "hole_masses_by_direction_mₑ": {"along a": "over 50", "along c": "over 50", "along b": "over 50"}, "hole_density_of_states_mass_mₑ": 25, "effective_density_of_valence_states_at_300_K_per_cm3": 3.1e+21, "valence_top_at": "near k = (0.48, 0, 0)", "distance_to_the_next_valence_band_of_its_spin_eV": 0.5, "distance_to_the_valence_top_of_the_other_spin_eV": 1.49}, "ground_state": {"method": "r²SCAN+rVV10", "program": "dft", "energy_above_hull_meV_per_atom": 77, "magnetic_order": "ferromagnetic", "kind_of_order_is_decided_in_this_method": false}, "notes_on_the_results": {"notes": ["The conduction band comes within 0.02 eV of its bottom at a point near k = (0.48, 0, 0) too.", "Electrons, whose edge lies at the zone-boundary point k = (0.5, 0, 0.5): 650 mₑ along a, 1600 along b and over 100000 along c, with a harmonic mean of 1400. Their band comes within 0.02 eV of that edge at a point near k = (0.48, 0, 0), where the gap counts as direct. Their density-of-states mass, that of one band with both spins which would hold as many carriers as all their valleys do, is 25.9 mₑ. At the edge's own wavevector, the next band of its spin lies 0.24 eV higher. Among the states within 0.1 eV of the edge, that vertical distance falls to about 0.23 eV. The other spin's edge lies about 0.59 eV higher.", "Holes, whose edge lies at a point near k = (0.48, 0, 0): 290 mₑ along a, 2700 along c and 4100 along b, with a harmonic mean of 730. Their density-of-states mass, that of one band with both spins which would hold as many carriers as all their valleys do, is 24.7 mₑ. At the edge's own wavevector, the next band of its spin lies 0.53 eV lower. Among the states within 0.1 eV of the edge, that vertical distance falls to about 0.50 eV. The other spin's edge lies about 1.49 eV lower.", "The gap of these bands, 1.15 eV, is well under HSE06's, 3.53, so their edges may be other states than the real ones, or have other shapes.", "The remaining notes are on the crystal's structure and ground state.", "The crystal's relaxation began in space group Pmmn with 20 atoms in the primitive cell, and ended within 0.03 Å of the higher symmetry of space group Immm.", "The crystal's strongest bonds, judged by their lengths, formed layers before its relaxation, and now form a three-dimensional network.", "The magnetic order is undecided, since the lowest states are too close to rank with confidence."], "on_the_method": {"known_error": "We have no test on magnets or on bands as narrow as its electrons' and holes', whose masses depend strongly on the functional, and whose real carriers often hop as small polarons."}}, "run_times": {"this_property": ["r²SCAN+rVV10 single point with band energies, 6 runs (10 atoms, 160 k-points, spin-polarised): from 25 s (bands at 51 k-points) to 49 s (bands at 320 k-points) on 16 vCPUs (Intel Xeon), summing to 3.5 min.", "BoltzTraP2, band interpolation and Boltzmann transport (10 atoms, 4 bands, 51 irreducible k-points): 4 s on 4 vCPUs (AMD EPYC).", "Together these used 57 vCPU-minutes."]}}